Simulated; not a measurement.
{"formula": "Zr3N4", "space_group": "I-43d", "property": "relaxed structure and ground state", "method": {"name": "optB86b-vdW", "program": "VASP 6.6.1", "in_general": "The crystal is relaxed with density functional theory in VASP, a plane-wave PAW code, using optB86b-vdW, a nonlocal van der Waals functional, with spin. DFT starts from a learned potential's guess (PET-MAD or PET-OMat) where that lies near the starting structure, and from the starting structure too where the guess goes far. A few collinear magnetic orders are tried wherever a moment survives, and the relaxation keeps the starting symmetry unless such an order lowers it. All this is at 0 K, for perfectly ordered crystals, without zero-point energy, spin–orbit coupling or a Hubbard U. VASP gives the energies, forces and stresses, and our own optimiser moves the atoms and the cell, with the stress corrected for the finite cutoff."}, "values": {"volume_Å3_per_atom": 10.96, "density_g_per_cm3": 7.14, "formation_energy_eV_per_atom": -1.753, "band_gap_eV": 0.76, "least_direct_gap_eV": 0.76, "magnetic_order": "none"}, "structure": {"cell": {"a": 6.745}, "sites": [["Zr", "12a", 0.375, 0, 0.25], ["N", "16c", 0.0693, 0.0693, 0.0693]], "relaxed_in": "optB86b-vdW", "starting_structure": "a measured one from the Crystallography Open Database", "before_relaxation": {"space_group": "I-43d", "cell": {"a": 6.74}, "sites": [["Zr", "12a", 0.375, 0, 0.25], ["N", "16c", 0.063, 0.063, 0.063]]}}, "measured": ["Measured at an unlisted temperature: a = 6.740 Å (Zerr et al., Nature Materials, 2003; COD 1533301). That crystal was made under high pressure. The relaxed volume is 0.2% larger. In the measured cell, the relaxed fractional coordinates put every atom within 0.08 Å of its measured place."], "notes_on_the_results": {"notes": ["Relaxed Zr₃N₄: space group I-43d, 14 atoms in the primitive cell, 10.96 Å³ per atom, 7.14 g/cm³", "Neighbours: Zr has 8 N (4 at 2.24 and 4 at 2.44 Å) and 12 Zr (8 at 3.15 and 4 at 3.77 Å). N has 6 Zr (3 at 2.24 and 3 at 2.44 Å).", "Formation energy: −1.753 eV per atom, from hcp Zr (space group P6_3/mmc) and N₂ molecules.", "Magnetism: no moments survive from a start with parallel spins.", "Band gap (optB86b-vdW): 0.76 eV, direct, at Γ."]}, "run_times": {"this_calculation": ["VASP, optB86b-vdW single point, 3 runs (14 atoms): from 27 s (3×3×3 k-mesh, spin-polarised, light settings) to 72 s (6×6×6 k-mesh) on 16 vCPUs (AMD EPYC), summing to 2.5 min.", "The learned potential PET-OMat, finite-difference Hessian to precondition DFT's relaxation (14 atoms): 14 s on 4 vCPUs (AMD EPYC).", "VASP, optB86b-vdW relaxation (14 atoms, 4×4×4 k-mesh, 4 steps): 3.2 min on 16 vCPUs (AMD EPYC).", "VASP, optB86b-vdW single point with band energies (14 atoms, 5×5×5 k-mesh, bands at 49 k-points): 1.8 min on 16 vCPUs (AMD EPYC).", "Together these used 2.0 vCPU-hours."]}}